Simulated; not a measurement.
{"formula": "NiTeSe", "space_group": "Cm", "property": "electric field gradients and quadrupole couplings", "method": {"name": "r²SCAN+rVV10", "program": "our DFT code", "known_error": "In our tests on 74 crystals, 83 quadrupole couplings of various elements lay typically 10% from the measured ones, and within 25% four times in five, though small ones can be far off."}, "notes": ["The gradients are for atoms at rest. Vzz is the tensor's principal value of largest size. A coupling is the size of eQVzz/h, for the isotope's tabulated quadrupole moment Q (Stone, IAEA, INDC(NDS)-0833, 2021). A site's number counts its element's sites in the structure's order.", "Spin–orbit coupling is left out, which can move the gradients at and beside Te. In our tests it moved some heavy elements' by next to nothing, and Bi's in Bi₂Se₃ by over half."], "caution": "Some of these results are doubtful; see the notes after them.", "structure": {"cell": {"a": 6.33, "b": 3.679, "c": 10.841, "beta": 92.16}, "sites": [["Ni", "2a", 0, 0, 0], ["Ni", "2a", 0.3068, 0, 0.4584], ["Te", "2a", 0.3268, 0, 0.8737], ["Te", "2a", 0.651, 0, 0.5854], ["Se", "2a", 0.6729, 0, 0.109], ["Se", "2a", 0.9632, 0, 0.35]], "relaxed_in": "r²SCAN+rVV10", "starting_structure": "a calculated one from the Alexandria database"}, "values": {"sites": {"Ni1": {"Vzz_1e21_V_per_m2": 1.55, "asymmetry": 0.26, "Vzz_axis": "at 53° to its shortest bond (to Se)", "isotope": "61Ni", "quadrupole_coupling_size_MHz": 6.09, "highest_NQR_line_MHz": 3.08}, "Ni2": {"Vzz_1e21_V_per_m2": 1.33, "asymmetry": 0.01, "Vzz_axis": "along c", "isotope": "61Ni", "quadrupole_coupling_size_MHz": 5.21, "highest_NQR_line_MHz": 2.6}, "Te1": {"Vzz_1e21_V_per_m2": 1.12, "asymmetry": 0.42}, "Te2": {"Vzz_1e21_V_per_m2": 2.92, "asymmetry": 0.89}, "Se1": {"Vzz_1e21_V_per_m2": 8.99, "asymmetry": 0.24}, "Se2": {"Vzz_1e21_V_per_m2": 8.63, "asymmetry": 0.31}}}, "ground_state": {"method": "r²SCAN+rVV10", "program": "our DFT code", "energy_above_hull_meV_per_atom": 32, "magnetic_order": "none"}, "notes_on_the_results": {"notes": ["By Löwdin's projections, Ni1's d orbitals hold 8.75 electrons, and dxy + dx²−y² − (dxz + dyz)/2 − dz² is −0.01, with z along the axis of Vzz; Ni2's d orbitals hold 8.76 electrons, and dxy + dx²−y² − (dxz + dyz)/2 − dz² is −0.02, with z along the axis of Vzz. These counts move charge from anions to cations, so they compare only between sites with like neighbours, and to about 0.03 electron. A positive imbalance makes Vzz more positive, but uneven p orbitals, which aren't counted, often outweigh it.", "The gradient at Ni1 and Ni2 is less sure than the known error says. In our repeats of gradients over 0.3 × 10²¹ V/m² that passed our other checks, our DFT code's and VASP's sizes differed by over a quarter at 17 of 48 sites of Ni and 12 of 44 of Ir, against 4% of all others.", "At Te1, Te2, Se1 and Se2, a coarser mesh of k-points may change the gradient by up to a quarter, or by 0.04 × 10²¹ V/m² where it is small.", "Where the asymmetry is near 1, Vzz's sign and axis say little.", "The remaining notes are on the crystal's structure and ground state.", "The crystal's relaxation moved far from the starting structure.", "Another structure of this formula, one from the Materials Project in space group P3m1, lies 25 meV per atom below the crystal."]}, "run_times": {"this_property": ["Our DFT code, r²SCAN+rVV10 single point with electric field gradients, 2 runs (6 atoms): 18 s (1,445 k-points) and 49 s (3,388 k-points) on 16 vCPUs (AMD EPYC).", "Our DFT code, r²SCAN+rVV10 single point (6 atoms, 720 k-points): 19 s on 16 vCPUs (AMD EPYC).", "Together these used 23 vCPU-minutes."]}}